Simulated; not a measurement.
{"formula": "Gd2Ru2O7", "space_group": "Fd-3m", "property": "barrier to an ion's migration", "of": {"ion": "O", "charge": -2, "mechanism": "vacancy", "path": "the easiest"}, "method": {"name": "r²SCAN in a supercell, on paths from nudged elastic bands in the learned potential PET-OMat", "program": "The DFT code, with UPET 0.3.1 and ASE 3.30 for the paths", "known_error": "For doubly charged ions in magnets we have compared only two barriers with measurements, and r²SCAN+U was within the measured range for Co in CoO, and 0.4 eV above it for Ni in NiO, where half of that came from a saddle that ended in a higher electronic state."}, "notes": ["The barrier is the least energy, above the lowest form of one isolated vacancy, at which the hops that were found join into an endless path. The energy to make the vacancy, its binding to other defects, and zero-point motion are left out.", "The potential's own figures and the size corrections come from structures that the learned potential PET-OMat relaxed and DFT didn't. The potential was trained on PBE, and has no notion of charge.", "Each energy has its own size correction, for the strain between the defect and its periodic copies, which the potential finds in a cell of 176 atoms. By a sum over point charges, the charge's interaction with its copies makes the barrier too high by about 0.4 eV divided by the static permittivity, which wasn't calculated.", "PET-OMat takes no spins as input, and learned mostly from parallel ones.", "An element's sites are numbered in the order in which the structure lists them.", "The search follows a limited number of forms and hops, and can miss a lower path.", "Fixed settings of the search for hops, unless a run says otherwise: BFGS relaxes the defect's forms to 0.015 eV/Å or for 150 steps, whichever comes first. Each hop is first relaxed halfway along, in up to 5 of the roomiest ways past the atoms in between. Only hops that may bear on a barrier, and a few more, get a band, by one of those ways. Another way gets one only if its middle lies below that band's top, so a lower way can be missed. A band starts with 5 to 9 images between its ends, and has springs of 1 eV/Å² and the improved tangent. FIRE moves it to 0.3 eV/Å or for 25 steps, and then, with its top image climbing and looser limits for the others, to 0.04 eV/Å or for 80 steps. A band that passes a resting place is split there. A top image that hasn't settled is then moved on its own, by BFGS. A hop is given up if its ends relax to other places, if over 0.12 eV/Å is left on its top image, or if an atom jumps over 2.2 Å between images. In a larger cell BFGS relaxes each form and saddle to 0.01 eV/Å or for 110 steps, with a saddle kept from moving along its unstable mode, or along its band if none is found. It counts as lost there if its fastest atom's distance to one of its 4 nearest neighbours changes by over 0.3 Å. Any band still running 120 minutes into the search is stopped, and so is any relaxation at 180 minutes.", "Fixed settings of the denser bands in PET-OMat: up to 12 hops that still have no saddle, and may decide the easiest path or the barrier that was asked for, get such bands from two starts, and keep the lower. Those have 7 to 35 images between their ends, whatever number the run has set, and springs of 5 eV/Å². FIRE moves them whole for up to 250 steps, and only then do their top images climb, by BFGS. They are given up 220 minutes into the search, and in this potential the search's other two limits on time are 180 minutes longer than usual.", "Fixed settings of DFT's correction of a hop: it takes up to 10 quasi-Newton steps, which start from the potential's force constants and move no atom over 0.2 Å. They end once the next is predicted to change the energy by under 0.02 eV, or 0.06 after the last that is allowed, and that change is added. A saddle whose first forces reach 0.15 eV/Å (rms) is also tested by a step off it, if any step is left.", "The remaining notes are on the crystal's structure and ground state.", "r²SCAN can choose the wrong magnetic order, or give one to a crystal that really has none."], "caution": "The crystal's structure or ground state is in some doubt; see the notes after the results.", "values": {"barrier_eV": 0.8, "path_crosses_the_crystal": "in all three directions", "hops_calculated_in_DFT": [{"between": "O2 and O2", "length_Å": 2.63, "saddle_above_the_lowest_form_eV": 0.8}], "neighbours_of_the_moving_ion": {"at_the_limiting_saddle": "1 Ru at 1.81 Å and 1 Gd at 2.23 Å", "nearest_other_atom_there": "O at 2.67 Å", "nearest_Ru_there_had_they_not_moved": "1.69 Å", "nearest_Ru_when_it_is_on_its_lattice_site": "2 at 2.00 Å"}, "size_correction_in_the_barrier_eV": -0.03, "by_the_learned_potential_alone": {"barrier_eV": 0.8, "energies_along_the_limiting_hop_without_size_correction_eV": [0.01, 0.22, 0.67, 0.83, 0.7, 0.29, 0.02], "limiting_hop_bows_by_Å": 0.1}}, "structure": {"origin_choice": 2, "cell": {"a": 10.233}, "sites": [["Gd", "16c", 0, 0, 0], ["Ru", "16d", 0.5, 0.5, 0.5], ["O", "8a", 0.125, 0.125, 0.125], ["O", "48f", 0.416, 0.125, 0.125]], "relaxed_in": "r²SCAN", "starting_structure": "a calculated one from the Materials Project"}, "ground_state": {"method": "r²SCAN", "program": "dft", "energy_above_hull_meV_per_atom": 0, "magnetic_order": "antiferromagnetic", "kind_of_order_is_decided_in_this_method": false}, "notes_on_the_results": {"notes": ["The supercell has 88 atoms and repeats every 10.2 Å, with the crystal's lattice held. The vacancy is made by removing O²⁻, against a uniform background charge, so no polaron goes with it. The crystal's gap is too narrow to tell whether the vacancy keeps that charge, or passes some of it to the bands.", "As the potential relaxes it, without DFT, the vacancy is lowest at O2. It is 1.42 eV higher at O1.", "The supercell's net moment is 0.1 μB with the vacancy at rest, and 0.1 at the saddle. Each was started from one pattern of spins, and other states of the spins or orbitals, which weren't searched, could shift the barrier.", "On the potential's vacancy and saddle, r²SCAN found forces of 0.28 eV/Å (rms). Relaxing them in r²SCAN moved atoms by up to 0.07 Å. That took 2 steps for the vacancy and 2 steps for the saddle.", "Of 4 candidate hops, the potential has a finished band for 2. With no correction for the cell's size, it has the limiting hop's top at 0.83 eV. The lowest hop that this calculation left to the potential is one from O2 to O2, of 3.02 Å along ⟨110⟩, with its top at 0.69 eV. Those with no finished band include one from O2 to O1, of 2.98 Å along ⟨100⟩, whose roughly relaxed middle lies at 2.38 eV.", "In the supercell the potential has 0.83 eV for the saddle that limits its own easiest path, and on the same structures, with no atom moved, a second potential, MACE-MPA-0, has 1.00 eV.", "The remaining notes are on the crystal's structure and ground state.", "The magnetic order is undecided, since the states that were compared may fill their orbitals differently.", "In its magnetic order, a distortion shifts atoms by up to 0.02 Å, which is averaged out in the structure that is given.", "Without a U, the gap in r²SCAN of a compound with moments on an open d shell can be several times too narrow.", "The ground state leaves out spin–orbit coupling, which is strong on Ru, and can change or remove the moments, and with them the order and any gap."]}, "run_times": {"this_property": ["The learned potential PET-OMat, relaxations and nudged elastic bands for a vacancy's hops, then single points of the smaller cell in MACE-MPA-0 (87 atoms, at least 2 paths, minima and saddles relaxed again with 175 atoms): 2.2 min on 16 vCPUs (AMD EPYC).", "The learned potential PET-OMat, finite-difference Hessian to precondition DFT's steps, 2 runs (87 atoms): 51 to 94 s each on 4 vCPUs.", "r²SCAN single point, 7 runs (87 atoms, 4 k-points, spin-polarised, charged cell): 38 to 62 s each on 16 vCPUs (AMD EPYC), summing to 5.7 min.", "Together these used 2.3 vCPU-hours."]}}